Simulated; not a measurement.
{"material": "amorphous B₀.₆Ga₀.₄O₁.₅ on monolayer MoS₂", "family": "amorphous insulators on monolayer channels", "design": {"channel": "MoS2", "host": "B", "guest": "Ga", "share": 0.4, "nitrogen": 0}, "what": "one periodic stack of amorphous B₀.₆Ga₀.₄O₁.₅ and monolayer MoS₂, with two interfaces", "formula": "Ga23Mo12B35H8O91S24", "method": "A stack is periodic, with one perfect trigonal prismatic sheet of 12 formula units between the two faces of a film of the insulator. The film was melted and quenched alone by the learned potential PET-MAD, with every mass set to 25 u, and four hydrogens on each face, which extra anions balance (two H₂O in an oxide). Restraints kept it within 21 Å, the anions apart, and each hydrogen on an anion near its face. That potential, with D3's dispersion, laid the sheet on the film and set the stack's height. Then r²SCAN+rVV10 relaxed its atoms for up to about eight steps at Γ, and r²SCAN at one other k-point lined up the sheet and the film's middle by the potentials at their atoms. The insulator's edges are medians over 6 cells of the glass alone, which PET-MAD quenched and r²SCAN relaxed. They are from PBE0 with 1/ε∞ of exact exchange, in one snapshot of PET-MAD's zero-point and 300 K vibrations. The sheet is cut from the 2H crystal, as r²SCAN+rVV10 relaxes that. Its edges are the free sheet's in HSE06, each moved as spin–orbit coupling moves r²SCAN's. The code is our DFT code, but for the crystal, the spin–orbit shifts and the glass's ε∞, which are VASP's.", "check_against_measurements": {"summary": "This method failed its check, against 20 barriers for holes by photoemission on MoS₂ and WS₂ of one or more layers. A change of insulator was 1.31 eV off (root mean square), where 0.5 was allowed and predicting no change gives 1.28. The values were 1.0 eV off, and the worst, one each of TiO₂ and ZnO, 2.5 eV. Three changes of channel on silica were 0.95 eV off, against 0.57. Six conduction edges by internal photoemission were from 0.4 eV too low to 1.4 eV too high. These figures are from before hydrogen was tethered to the anions in the melt. The channel's gap, which the barrier for electrons subtracts, is unchecked, as are the density, the permittivity and the bonds.", "properties": {}}, "caveats": ["The barriers rest on the dipoles of the film's faces, which the potential and the assumed amount of hydrogen set, and the standard errors leave that out. The potential feels no long-range field, and nothing keeps a film unpolarised. So a stack's barriers are for the film's middle, between faces whose own can differ by 2 eV. An insulator that is grown on a sheet may meet it quite differently, and its screening of the sheet's gap isn't included.", "A stack has a gap if r²SCAN gives it over 0.3 eV at its one k-point. The others are averaged in, and the mean is unsound if they are the majority.", "By our own rule, a cell is partly crystallised if its cations' strongest Bragg peak is over half a perfect crystal's. Glassy ones have 0.15 to 0.4 of it, and some lie between.", "The hybrid's gaps of these glasses can miss those of real films by about 2 eV either way. Silica's is 9.9 eV against a measured 8.9 (Afanas'ev and Stesmans, 2000).", "The quick quench leaves defects in some films, such as molecules of water, or silicon with under four anions."], "this_stack": {"electron_barrier_ev": 1.732, "hole_barrier_ev": 3.522, "r2scan_gap_at_one_k_point_ev": 2.112}, "mean_of_all_stacks": {"electron_barrier_ev": 1.578, "hole_barrier_ev": 3.681, "percent_with_a_gap": 100.0}, "partly_crystallised": false, "strongest_bragg_peak_of_the_cations": 0.115, "closest_pair_across_without_hydrogen": {"atoms": "S–O", "angstrom": 2.81}, "hydrogens_on_no_anion": 0, "oxygens_with_two_or_more_hydrogens": 1, "quench_ps": 14.7, "structure_from_learned_potential": {"lattice_angstrom": [[11.0, 0.0, 0.0], [-5.5, 9.526, 0.0], [0.0, 0.0, 25.505]], "sites_fractional": [["Mo", 0.1527, 0.6542, 0.0617], ["S", 0.8184, 0.3218, 0.0009], ["S", 0.8204, 0.3221, 0.1232], ["Mo", 0.3209, 0.9891, 0.0624], ["S", 0.9855, 0.6548, 0.0011], ["S", 0.987, 0.6548, 0.1234], ["Mo", 0.1525, 0.1544, 0.0628], ["S", 0.8192, 0.8209, 0.0016], ["S", 0.8197, 0.8222, 0.1232], ["Mo", 0.3191, 0.4875, 0.062], ["S", 0.9864, 0.1535, 0.0009], ["S", 0.9852, 0.1555, 0.1231], ["Mo", 0.4872, 0.8219, 0.0619], ["S", 0.1528, 0.4875, 0.0004], ["S", 0.1506, 0.4853, 0.1215], ["Mo", 0.4872, 0.3224, 0.0629], ["S", 0.1543, 0.9887, 0.0018], ["S", 0.1536, 0.9882, 0.1236], ["Mo", 0.6531, 0.6543, 0.0625], ["S", 0.3189, 0.3201, 0.0021], ["S", 0.3193, 0.3225, 0.1238], ["Mo", 0.8194, 0.9881, 0.0621], ["S", 0.4871, 0.6545, 0.0012], ["S", 0.4856, 0.655, 0.123], ["Mo", 0.6536, 0.1552, 0.0623], ["S", 0.3206, 0.8227, 0.001], ["S", 0.3201, 0.8215, 0.1222], ["Mo", 0.8193, 0.488, 0.0624], ["S", 0.4872, 0.1558, 0.0017], ["S", 0.4873, 0.1558, 0.1235], ["Mo", 0.9865, 0.8215, 0.0624], ["S", 0.6534, 0.4883, 0.0016], ["S", 0.6539, 0.4894, 0.1239], ["Mo", 0.9846, 0.32, 0.0612], ["S", 0.6537, 0.9889, 0.0011], ["S", 0.6529, 0.9882, 0.1232], ["O", 0.7979, 0.0763, 0.7708], ["B", 0.1845, 0.669, 0.3236], ["B", 0.8177, 0.8171, 0.4822], ["O", 0.4855, 0.7639, 0.2521], ["O", 0.9568, 0.2558, 0.3522], ["B", 0.8, 0.369, 0.2552], ["O", 0.9927, 0.392, 0.4517], ["O", 0.3306, 0.5385, 0.5485], ["O", 0.3879, 0.7607, 0.4938], ["O", 0.9961, 0.9309, 0.8886], ["O", 0.4703, 0.6391, 0.4138], ["O", 0.2491, 0.1577, 0.7651], ["Ga", 0.1513, 0.0595, 0.8333], ["Ga", 0.9173, 0.6362, 0.2935], ["Ga", 0.7365, 0.9539, 0.6979], ["Ga", 0.0724, 0.113, 0.5333], ["O", 0.5055, 0.073, 0.3271], ["O", 0.9739, 0.6059, 0.8333], ["B", 0.8797, 0.0712, 0.811], ["B", 0.2101, 0.0782, 0.6165], ["O", 0.3445, 0.9493, 0.7668], ["O", 0.7575, 0.5257, 0.6827], ["Ga", 0.4775, 0.1604, 0.2623], ["O", 0.391, 0.5384, 0.6388], ["O", 0.5999, 0.002, 0.7228], ["Ga", 0.066, 0.4139, 0.3114], ["O", 0.2478, 0.5858, 0.3254], ["B", 0.6704, 0.0775, 0.7679], ["B", 0.8054, 0.6876, 0.3919], ["O", 0.7944, 0.1443, 0.6312], ["O", 0.4935, 0.2029, 0.3978], ["O", 0.4527, 0.7202, 0.7627], ["O", 0.549, 0.1703, 0.5758], ["O", 0.2385, 0.203, 0.8789], ["O", 0.1888, 0.3777, 0.2698], ["O", 0.1607, 0.0065, 0.379], ["O", 0.0033, 0.0791, 0.7984], ["B", 0.6678, 0.7751, 0.6068], ["O", 0.9389, 0.0533, 0.5955], ["O", 0.2495, 0.8094, 0.3202], ["B", 0.9662, 0.4369, 0.4971], ["Ga", 0.0317, 0.9821, 0.4274], ["O", 0.9704, 0.3762, 0.6095], ["O", 0.7952, 0.33, 0.6745], ["O", 0.6783, 0.4731, 0.5456], ["Ga", 0.2232, 0.8488, 0.621], ["B", 0.4801, 0.053, 0.5495], ["B", 0.8562, 0.2869, 0.637], ["O", 0.7116, 0.2088, 0.3739], ["B", 0.2407, 0.302, 0.444], ["O", 0.1789, 0.7181, 0.7815], ["B", 0.4191, 0.5899, 0.5896], ["O", 0.033, 0.471, 0.7773], ["B", 0.4747, 0.4065, 0.2684], ["O", 0.1407, 0.1242, 0.6498], ["B", 0.2033, 0.6379, 0.6635], ["B", 0.5649, 0.7016, 0.7562], ["O", 0.2989, 0.1063, 0.2961], ["O", 0.9508, 0.997, 0.2662], ["O", 0.3569, 0.3742, 0.7018], ["O", 0.0397, 0.5814, 0.3233], ["O", 0.0272, 0.8276, 0.2664], ["O", 0.629, 0.1333, 0.804], ["O", 0.501, 0.8408, 0.3636], ["Ga", 0.8657, 0.241, 0.4168], ["O", 0.7022, 0.8499, 0.4895], ["O", 0.6951, 0.5623, 0.4045], ["B", 0.8316, 0.5246, 0.8391], ["O", 0.8288, 0.4054, 0.5069], ["O", 0.6999, 0.9108, 0.6236], ["B", 0.3889, 0.4155, 0.6515], ["O", 0.682, 0.7853, 0.7277], ["O", 0.2022, 0.6085, 0.2198], ["Ga", 0.8717, 0.6634, 0.6345], ["O", 0.4382, 0.9836, 0.2366], ["O", 0.7138, 0.0007, 0.286], ["O", 0.1686, 0.5397, 0.699], ["O", 0.3281, 0.3291, 0.4016], ["O", 0.5417, 0.7117, 0.5787], ["O", 0.7952, 0.6956, 0.5076], ["Ga", 0.6034, 0.2622, 0.8391], ["O", 0.1901, 0.0605, 0.565], ["O", 0.7662, 0.0576, 0.5415], ["O", 0.8946, 0.7165, 0.3516], ["B", 0.412, 0.8777, 0.5141], ["O", 0.7487, 0.722, 0.6156], ["O", 0.0659, 0.3082, 0.7287], ["O", 0.956, 0.9432, 0.4952], ["Ga", 0.4252, 0.2861, 0.7403], ["O", 0.9338, 0.0392, 0.6906], ["O", 0.5447, 0.5472, 0.4982], ["O", 0.81, 0.4954, 0.2504], ["B", 0.5199, 0.7339, 0.3717], ["B", 0.0243, 0.5108, 0.586], ["O", 0.1372, 0.1673, 0.4572], ["O", 0.5092, 0.0161, 0.5015], ["Ga", 0.4752, 0.2231, 0.6274], ["O", 0.4194, 0.348, 0.6133], ["Ga", 0.4955, 0.6789, 0.4865], ["O", 0.7725, 0.3967, 0.8612], ["Ga", 0.5169, 0.5067, 0.3825], ["B", 0.2198, 0.8605, 0.7902], ["O", 0.9109, 0.3424, 0.2642], ["O", 0.8348, 0.0492, 0.8619], ["Ga", 0.5169, 0.9181, 0.2968], ["O", 0.7553, 0.5873, 0.8213], ["B", 0.7139, 0.3886, 0.6836], ["Ga", 0.787, 0.1773, 0.3076], ["O", 0.5905, 0.6862, 0.3389], ["O", 0.5657, 0.2842, 0.6919], ["O", 0.7911, 0.7501, 0.25], ["B", 0.091, 0.4385, 0.7355], ["B", 0.5674, 0.159, 0.3699], ["O", 0.0481, 0.8125, 0.6382], ["O", 0.0672, 0.5131, 0.5329], ["O", 0.4672, 0.3987, 0.8942], ["O", 0.4745, 0.3142, 0.2343], ["O", 0.142, 0.6272, 0.6151], ["O", 0.4749, 0.3873, 0.3226], ["O", 0.807, 0.073, 0.4487], ["O", 0.3598, 0.9119, 0.5631], ["O", 0.3076, 0.0506, 0.6412], ["O", 0.1476, 0.2953, 0.5536], ["B", 0.6276, 0.5225, 0.7977], ["Ga", 0.3272, 0.5768, 0.2558], ["B", 0.9203, 0.8633, 0.26], ["B", 0.2369, 0.4085, 0.5268], ["O", 0.4401, 0.1772, 0.8735], ["O", 0.4764, 0.5286, 0.2493], ["O", 0.8482, 0.8123, 0.4231], ["O", 0.5634, 0.3747, 0.7901], ["O", 0.5551, 0.5834, 0.781], ["O", 0.3067, 0.7796, 0.6714], ["Ga", 0.4086, 0.8442, 0.736], ["O", 0.2628, 0.4124, 0.4736], ["B", 0.8015, 0.4735, 0.5451], ["B", 0.9986, 0.0681, 0.6434], ["Ga", 0.6193, 0.7172, 0.2677], ["O", 0.6777, 0.2438, 0.2599], ["B", 0.6698, 0.5736, 0.5158], ["B", 0.757, 0.9996, 0.4933], ["O", 0.1391, 0.8948, 0.8182], ["B", 0.7965, 0.0467, 0.5944], ["B", 0.3791, 0.2576, 0.883], ["Ga", 0.1745, 0.9254, 0.315], ["Ga", 0.1037, 0.1702, 0.7344], ["Ga", 0.344, 0.194, 0.3618], ["B", 0.0614, 0.5982, 0.7975], ["O", 0.9, 0.5445, 0.5846], ["H", 0.4836, 0.9832, 0.2043], ["H", 0.1463, 0.3097, 0.242], ["H", 0.2488, 0.7051, 0.2085], ["H", 0.8631, 0.0019, 0.2698], ["H", 0.4156, 0.4477, 0.8968], ["H", 0.9598, 0.8392, 0.8727], ["H", 0.9203, 0.952, 0.891], ["H", 0.7483, 0.0497, 0.8673]]}, "structure_after_r2scan": {"lattice_angstrom": [[11.0, 0.0, 0.0], [-5.5, 9.526, 0.0], [0.0, 0.0, 25.505]], "sites_fractional": [["Mo", 0.1104, 0.6388, 0.0628], ["S", 0.7763, 0.3065, 0.0016], ["S", 0.7782, 0.3064, 0.1243], ["Mo", 0.2778, 0.9738, 0.0634], ["S", 0.9439, 0.64, 0.0019], ["S", 0.9453, 0.6399, 0.1247], ["Mo", 0.111, 0.1396, 0.0637], ["S", 0.778, 0.806, 0.002], ["S", 0.7777, 0.8068, 0.1245], ["Mo", 0.2764, 0.4725, 0.0632], ["S", 0.9448, 0.1384, 0.0016], ["S", 0.9438, 0.14, 0.1244], ["Mo", 0.444, 0.8061, 0.0629], ["S", 0.1106, 0.4725, 0.0012], ["S", 0.1073, 0.4698, 0.1234], ["Mo", 0.4451, 0.3078, 0.0641], ["S", 0.1118, 0.9737, 0.0024], ["S", 0.1112, 0.9731, 0.125], ["Mo", 0.6112, 0.6396, 0.0634], ["S", 0.2778, 0.3061, 0.0028], ["S", 0.2772, 0.3071, 0.1252], ["Mo", 0.7778, 0.973, 0.0631], ["S", 0.4441, 0.6389, 0.002], ["S", 0.4434, 0.6393, 0.1243], ["Mo", 0.6107, 0.1401, 0.0632], ["S", 0.2775, 0.8069, 0.0018], ["S", 0.2769, 0.8062, 0.1236], ["Mo", 0.7779, 0.4736, 0.0635], ["S", 0.4441, 0.1411, 0.0024], ["S", 0.4446, 0.1404, 0.1248], ["Mo", 0.9449, 0.8066, 0.0635], ["S", 0.6116, 0.4732, 0.0025], ["S", 0.6124, 0.4746, 0.1251], ["Mo", 0.9433, 0.3052, 0.0622], ["S", 0.611, 0.9734, 0.0019], ["S", 0.6108, 0.9729, 0.1242], ["O", 0.8084, 0.0892, 0.7676], ["B", 0.1981, 0.6702, 0.3233], ["B", 0.8286, 0.8199, 0.4826], ["O", 0.4982, 0.7653, 0.2526], ["O", 0.9695, 0.2583, 0.3517], ["B", 0.8113, 0.3712, 0.2558], ["O", 0.0018, 0.3932, 0.4517], ["O", 0.3381, 0.5417, 0.5485], ["O", 0.3997, 0.7659, 0.4941], ["O", 0.9863, 0.9275, 0.884], ["O", 0.4813, 0.6415, 0.4143], ["O", 0.2572, 0.1608, 0.765], ["Ga", 0.1504, 0.0576, 0.8322], ["Ga", 0.9292, 0.6381, 0.2945], ["Ga", 0.7467, 0.963, 0.6976], ["Ga", 0.0816, 0.1165, 0.5329], ["O", 0.516, 0.0735, 0.3274], ["O", 0.9801, 0.6073, 0.8318], ["B", 0.8903, 0.086, 0.8085], ["B", 0.2206, 0.0834, 0.6162], ["O", 0.3503, 0.9531, 0.7667], ["O", 0.7705, 0.5313, 0.6818], ["Ga", 0.4882, 0.1606, 0.2622], ["O", 0.3967, 0.5403, 0.6391], ["O", 0.6064, 0.0085, 0.7219], ["Ga", 0.0786, 0.4151, 0.31], ["O", 0.2613, 0.5869, 0.3243], ["B", 0.678, 0.0863, 0.7664], ["B", 0.8155, 0.6879, 0.3934], ["O", 0.8079, 0.1495, 0.6313], ["O", 0.5059, 0.2058, 0.3978], ["O", 0.4611, 0.7261, 0.7622], ["O", 0.5617, 0.1756, 0.5759], ["O", 0.2364, 0.1973, 0.879], ["O", 0.2017, 0.3789, 0.269], ["O", 0.1731, 0.0083, 0.38], ["O", 0.0107, 0.087, 0.796], ["B", 0.6761, 0.7791, 0.6071], ["O", 0.949, 0.0552, 0.595], ["O", 0.2639, 0.8109, 0.3205], ["B", 0.9751, 0.4383, 0.4968], ["Ga", 0.0421, 0.9847, 0.4272], ["O", 0.9822, 0.3831, 0.6102], ["O", 0.8043, 0.3327, 0.6747], ["O", 0.6878, 0.4752, 0.5461], ["Ga", 0.2345, 0.855, 0.6201], ["B", 0.4937, 0.0594, 0.549], ["B", 0.8682, 0.2922, 0.6372], ["O", 0.7231, 0.2094, 0.3738], ["B", 0.2515, 0.3052, 0.4439], ["O", 0.1892, 0.7207, 0.7826], ["B", 0.426, 0.5926, 0.5899], ["O", 0.0418, 0.4733, 0.7765], ["B", 0.4866, 0.4078, 0.268], ["O", 0.1505, 0.128, 0.6499], ["B", 0.2144, 0.6447, 0.6628], ["B", 0.5745, 0.7089, 0.7557], ["O", 0.3101, 0.1073, 0.2963], ["O", 0.9649, 0.9992, 0.2686], ["O", 0.3634, 0.3749, 0.7018], ["O", 0.0532, 0.5829, 0.3226], ["O", 0.0407, 0.8295, 0.2687], ["O", 0.6362, 0.1391, 0.8036], ["O", 0.5141, 0.8438, 0.364], ["Ga", 0.8776, 0.2421, 0.416], ["O", 0.7133, 0.8532, 0.4904], ["O", 0.7026, 0.5642, 0.4063], ["B", 0.8382, 0.5278, 0.8389], ["O", 0.8375, 0.406, 0.5072], ["O", 0.7095, 0.9158, 0.6234], ["B", 0.3958, 0.418, 0.6515], ["O", 0.6922, 0.7947, 0.728], ["O", 0.2177, 0.6111, 0.2184], ["Ga", 0.8823, 0.6693, 0.6334], ["O", 0.4505, 0.9843, 0.2369], ["O", 0.7257, 0.002, 0.2862], ["O", 0.1786, 0.5481, 0.6989], ["O", 0.3404, 0.3316, 0.4021], ["O", 0.5489, 0.7147, 0.5799], ["O", 0.8053, 0.6979, 0.5082], ["Ga", 0.6087, 0.2672, 0.8387], ["O", 0.2014, 0.0671, 0.5648], ["O", 0.7787, 0.0632, 0.5412], ["O", 0.9066, 0.7131, 0.3542], ["B", 0.4256, 0.8841, 0.5139], ["O", 0.7571, 0.7257, 0.6157], ["O", 0.0765, 0.3138, 0.7254], ["O", 0.9672, 0.9456, 0.4955], ["Ga", 0.4333, 0.2881, 0.7403], ["O", 0.943, 0.0414, 0.6902], ["O", 0.5534, 0.5513, 0.5007], ["O", 0.8209, 0.4975, 0.2513], ["B", 0.5313, 0.7356, 0.3718], ["B", 0.035, 0.5164, 0.5856], ["O", 0.1469, 0.1707, 0.4568], ["O", 0.5235, 0.0221, 0.5011], ["Ga", 0.4861, 0.229, 0.6266], ["O", 0.4274, 0.3517, 0.6131], ["Ga", 0.5061, 0.6829, 0.4863], ["O", 0.778, 0.4004, 0.8614], ["Ga", 0.5268, 0.5079, 0.382], ["B", 0.2258, 0.8628, 0.7901], ["O", 0.9225, 0.3444, 0.2636], ["O", 0.8478, 0.0722, 0.8595], ["Ga", 0.5288, 0.9192, 0.2969], ["O", 0.7626, 0.5926, 0.822], ["B", 0.7248, 0.3938, 0.6831], ["Ga", 0.7988, 0.1793, 0.307], ["O", 0.5992, 0.6855, 0.3389], ["O", 0.576, 0.291, 0.6912], ["O", 0.8051, 0.751, 0.2533], ["B", 0.101, 0.4435, 0.7341], ["B", 0.5787, 0.1602, 0.3698], ["O", 0.0589, 0.8188, 0.6364], ["O", 0.0766, 0.5166, 0.5325], ["O", 0.4621, 0.399, 0.8922], ["O", 0.4856, 0.3143, 0.2344], ["O", 0.1534, 0.634, 0.6142], ["O", 0.4856, 0.3882, 0.3225], ["O", 0.8207, 0.075, 0.4484], ["O", 0.3722, 0.9188, 0.5624], ["O", 0.3184, 0.0556, 0.6407], ["O", 0.1533, 0.2987, 0.5528], ["B", 0.636, 0.5283, 0.7973], ["Ga", 0.3408, 0.5779, 0.2546], ["B", 0.9339, 0.8652, 0.2626], ["B", 0.2447, 0.4121, 0.5265], ["O", 0.4428, 0.1808, 0.8708], ["O", 0.4903, 0.5305, 0.2492], ["O", 0.8584, 0.8144, 0.4237], ["O", 0.5733, 0.3811, 0.789], ["O", 0.5651, 0.5903, 0.7802], ["O", 0.3179, 0.7866, 0.6707], ["Ga", 0.4169, 0.8502, 0.7359], ["O", 0.2731, 0.4162, 0.4733], ["B", 0.8111, 0.4757, 0.5451], ["B", 0.0078, 0.0697, 0.6431], ["Ga", 0.632, 0.719, 0.2678], ["O", 0.6887, 0.2461, 0.2615], ["B", 0.6793, 0.5767, 0.5167], ["B", 0.7692, 0.0031, 0.4932], ["O", 0.1411, 0.8946, 0.8166], ["B", 0.8079, 0.051, 0.5942], ["B", 0.3779, 0.2571, 0.8815], ["Ga", 0.1891, 0.927, 0.3166], ["Ga", 0.1162, 0.177, 0.7326], ["Ga", 0.3563, 0.1966, 0.3617], ["B", 0.07, 0.6002, 0.7972], ["O", 0.9107, 0.5492, 0.5841], ["H", 0.4933, 0.9813, 0.2042], ["H", 0.163, 0.3091, 0.2416], ["H", 0.2631, 0.7099, 0.21], ["H", 0.8772, 0.004, 0.2711], ["H", 0.4069, 0.4441, 0.8964], ["H", 0.9425, 0.8341, 0.8691], ["H", 0.9149, 0.954, 0.8886], ["H", 0.7652, 0.0801, 0.8647]]}, "definitions": "The barrier for holes is the channel's valence edge less the insulator's, and that for electrons is the insulator's conduction edge less the channel's. By our own rule, the glass's valence edge passes over one filled level for every 20 anions, which in oxides usually puts it 0.2 to 0.7 eV under the highest, and with nitrogen can put it further. Its conduction edge passes over up to as many empty levels that are spread over fewer than ten atoms.", "run_times": ["r²SCAN and HSE06 on the channel in our DFT code, 2 runs (3 to 12 atoms): 8 to 30 s each on 16 vCPUs (AMD EPYC, Intel Xeon).", "melt, quench and vibrations of the glass with PET-MAD, 6 runs (125 atoms): 2,158 to 3,386 s each on 4 vCPUs (AMD EPYC).", "r²SCAN relaxation of the glass in our DFT code, 6 runs (125 atoms): 205 to 811 s each on 16 vCPUs (AMD EPYC, Intel Xeon).", "levels of the glass in our DFT code, once with HSE06 and twice with dielectric-dependent PBE0, 6 runs (125 atoms): 286 to 542 s each on 16 vCPUs (AMD EPYC).", "melt and quench of the film with PET-MAD, 16 runs (157 atoms): 2,192 to 3,874 s each on 4 vCPUs (AMD EPYC).", "relaxation of the sheet on the film with PET-MAD and D3, 16 runs (193 atoms): 557 to 1,065 s each on 4 vCPUs (AMD EPYC).", "r²SCAN+rVV10 relaxation of the stack in our DFT code, 16 runs (193 atoms): 68 to 177 s each on 16 vCPUs (AMD EPYC, Intel Xeon)."]}